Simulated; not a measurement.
{"subject": "Segregation of W to the coincidence interface of Ir(111) with bcc Ta(110)", "series": ["Guests at the coincidence interface of Ir(111) with bcc Ta(110), in which the guest changes", "W at the interfaces of Ir (fcc), in which the other material or the faces that meet changes"], "method": "Plane-wave PAW r²SCAN, at a cutoff of 570 eV, with no spin–orbit coupling, zero-point energy or entropy. The periodic cell has 112 sites and one guest for every 0.77 nm² of the interface, 8.2 Å from its images. Its size is fixed, and its second interface, whose atoms are held, is 13.4 Å away across the Ir. The learned potential PET-MAD proposed forms at the interface from 27 starts. r²SCAN relaxed 7 of those forms, mostly the likeliest to be lowest. The perfect crystal, in a cell of 108 sites, was searched likewise. The starts had the guest both on sites and in holes, and an atom that it replaces goes to the perfect crystal. A guest beside a vacancy wasn't tried, and a large one may lie lower there. Nor was it tried on the sites of the Ta or inside that, where it may lie lower. Relaxations ran to 0.015 eV/Å, looser than the program's default, on 5 k-points with a Gaussian smearing of 0.25 eV. Each energy is a single point on 33 k-points, at a smearing of 0.15 eV, with a search for lower electronic states, extrapolated to no smearing. In those the program solves a few k-points and interpolates to the rest, which isn't its default, and the search's trials take a coarser mesh. The other cells' meshes are about as dense. The other methods are such single points on r²SCAN's lowest structures, scaled to their own volume of Ir: PBEsol (330 eV, lengths × 0.9959) and RPBE (330 eV, lengths × 1.011). Neighbours are an element's atoms up to 1.25 times as far as its nearest. A segregation energy is a form's energy less that of the guest's lowest form in the perfect crystal, so a negative one means that the interface binds it. Whether the guest would dissolve or precipitate isn't tested.", "known_errors": "In our tests on 6 cases at interfaces, twice the area moved the lowest segregation energy by 0.04 eV on average (8% of the mean size, and at most 0.11 eV), and the change in the work of separation by 0.07 eV on average (8% of the mean size, and at most 0.18 eV). Harder searches on other potentials found a form over 0.05 eV lower, in the bulk or at the interface, in none of 20 random cases, and on the faces in 4 of 20. None of those tests had a compound wire or SiO2. ", "lab_check": "Too few measurements could be compared to pass or fail our segregation energies at interfaces. Against the only one, a loosely measured enthalpy at Al's interface with Al₂O₃, r²SCAN bound the guest too weakly, by 57% of the measured size.", "clean_interface": {"method": "r²SCAN", "surface_cells_of_wire_and_partner": [6, 5], "angle_between_their_shortest_lattice_vectors_deg": 19.5, "wire_strain_percent": 0, "partner_principal_strains_percent": [0.8, -1.3], "wire_thickness_A": 13.4, "partner_thickness_A": 9.3, "wire_atoms_in_a_full_layer": 12, "wire_atoms_added_at_the_interface": 0, "wires_outer_layers": [{"atoms": 12, "spacing_from_the_partners_first_layer_A": 2.3}], "pairs_across_the_interface": {"Ir-Ta": {"shortest_A": 2.51, "within_3.73_A": {"pairs_per_nm2": 52.1, "mean_A": 3.0}}}, "work_of_separation_J_m2": 5.7, "work_of_parting_one_layer_within_the_wire_J_m2": 3.67, "found_by": "learned potentials' searches over translations and the number of the wire's atoms, with the lowest forms relaxed in r²SCAN. The orientation and termination were chosen, and the interface was kept sharp."}, "in_the_perfect_crystal": [{"form": "in place of Ir", "r²SCAN": {"site_without_the_guest": {"neighbours": "12 Ir at a mean 2.72 Å", "Voronoi_volume_A3": 14.2}, "guest_to_neighbours_A": {"Ir": [2.7, 2.7, 2.7, 2.7, 2.7, 2.7, 2.7, 2.7, 2.7, 2.7, 2.7, 2.7]}, "guest_Voronoi_volume_A3": 14.0, "largest_move_of_the_host_A": 0.03, "guest_Bader_charge_e": 1.37}}], "at_the_interface": [{"form": "in place of Ir, 3.4 Å from the plane", "such_places_per_nm2": 2.6, "r²SCAN": {"site_without_the_guest": {"neighbours": "12 Ir at a mean 2.72 Å", "Voronoi_volume_A3": 14.3}, "guest_to_neighbours_A": {"Ir": [2.67, 2.67, 2.68, 2.69, 2.69, 2.7, 2.7, 2.71, 2.72, 2.74, 2.75, 2.79]}, "guest_Voronoi_volume_A3": 14.1, "largest_move_of_the_host_A": 0.04, "guest_Bader_charge_e": 1.35, "segregation_energy_eV": 0.16}}, {"form": "in place of Ir, 3.4 Å from the plane (the tightest site)", "such_places_per_nm2": 2.6, "r²SCAN": {"site_without_the_guest": {"neighbours": "12 Ir at a mean 2.72 Å", "Voronoi_volume_A3": 14.2}, "guest_to_neighbours_A": {"Ir": [2.65, 2.67, 2.67, 2.68, 2.69, 2.69, 2.69, 2.72, 2.72, 2.75, 2.76, 2.79]}, "guest_Voronoi_volume_A3": 14.0, "largest_move_of_the_host_A": 0.05, "guest_Bader_charge_e": 1.36, "segregation_energy_eV": 0.16}}, {"form": "in place of Ir, 3.4 Å from the plane", "such_places_per_nm2": 2.6, "r²SCAN": {"site_without_the_guest": {"neighbours": "12 Ir at a mean 2.73 Å", "Voronoi_volume_A3": 14.4}, "guest_to_neighbours_A": {"Ir": [2.66, 2.67, 2.68, 2.69, 2.7, 2.71, 2.72, 2.73, 2.73, 2.75, 2.77, 2.77]}, "guest_Voronoi_volume_A3": 14.2, "largest_move_of_the_host_A": 0.04, "guest_Bader_charge_e": 1.35, "segregation_energy_eV": 0.17}}, {"form": "in place of Ir, 3.4 Å from the plane", "such_places_per_nm2": 2.6, "r²SCAN": {"site_without_the_guest": {"neighbours": "12 Ir at a mean 2.73 Å", "Voronoi_volume_A3": 14.4}, "guest_to_neighbours_A": {"Ir": [2.65, 2.67, 2.69, 2.71, 2.72, 2.73, 2.73, 2.73, 2.73, 2.73, 2.75, 2.79]}, "guest_Voronoi_volume_A3": 14.2, "largest_move_of_the_host_A": 0.04, "guest_Bader_charge_e": 1.35, "segregation_energy_eV": 0.19}}, {"form": "in place of Ir, 3.4 Å from the plane", "such_places_per_nm2": 2.6, "r²SCAN": {"site_without_the_guest": {"neighbours": "12 Ir at a mean 2.73 Å", "Voronoi_volume_A3": 14.3}, "guest_to_neighbours_A": {"Ir": [2.67, 2.68, 2.68, 2.69, 2.69, 2.7, 2.71, 2.72, 2.75, 2.75, 2.75, 2.76]}, "guest_Voronoi_volume_A3": 14.1, "largest_move_of_the_host_A": 0.05, "guest_Bader_charge_e": 1.35, "segregation_energy_eV": 0.2}}, {"form": "in place of Ir, 3.4 Å from the plane", "such_places_per_nm2": 2.6, "r²SCAN": {"site_without_the_guest": {"neighbours": "12 Ir at a mean 2.72 Å", "Voronoi_volume_A3": 14.2}, "guest_to_neighbours_A": {"Ir": [2.67, 2.68, 2.69, 2.69, 2.69, 2.71, 2.71, 2.72, 2.72, 2.72, 2.74, 2.76]}, "guest_Voronoi_volume_A3": 14.0, "largest_move_of_the_host_A": 0.04, "guest_Bader_charge_e": 1.35, "segregation_energy_eV": 0.21}}, {"form": "in place of Ir, 1.1 Å from the plane (the roomiest site)", "such_places_per_nm2": 2.6, "r²SCAN": {"site_without_the_guest": {"Voronoi_volume_A3": 15.2}, "guest_to_neighbours_A": {"Ir": [2.63, 2.65, 2.65, 2.69, 2.69, 2.7, 2.71, 2.75, 2.79], "Ta": [2.67, 3.3, 3.33]}, "guest_Voronoi_volume_A3": 15.0, "largest_move_of_the_host_A": 0.07, "guest_Bader_charge_e": 0.98, "segregation_energy_eV": 1.06}}], "lowest_form": {"segregation_energy_eV": {"r²SCAN": 0.16, "PBEsol": 0.11, "RPBE": 0.13}, "agreement": "The methods agree on the sign. In r²SCAN, PBEsol and RPBE the guest prefers the bulk. They span 0.05 eV, or 31% of the largest."}, "cohesion": {"method": "The cell is parted between its two materials by 13 Å of vacuum, with a dipole correction, and relaxed. The change in the work of separation is the guest's energy on the faces less that in its lowest form at the interface (Rice and Wang's measure), so a positive one strengthens it and a negative one embrittles it. This is ideal brittle parting, with no plasticity, and it matters only as far as the guest gathers there. r²SCAN relaxed 2 of the potential's forms on the faces. The two materials stay joined at the cell's second interface.", "lab_check": "This sort missed its lab check, of the sign of a guest's effect on adhesion. With the guest in the lowest form that counted on either face, r²SCAN (in some cases r²SCAN+rVV10) had the right sign in 12 of 13 cases where it lowers a measured adhesion, and in 6 of 11 where it raises one (3 of 11 before we found values on oxides' faces unsound, and stopped counting them). With the guest kept on the wire's face those were 9 of 13 and 9 of 11. Most of the measurements are loose, and a bare face can be far more reactive than a real one.", "doubts": ["Some of these results are doubtful; see the notes after them."], "with_the_guest_on_the_face_of_the_wire": {"form": "in place of Ir, 2.1 Å beneath the outermost plane of the face of Ir", "r²SCAN": {"site_without_the_guest": {"neighbours": "12 Ir at a mean 2.71 Å", "Voronoi_volume_A3": 14.0}, "guest_to_neighbours_A": {"Ir": [2.62, 2.62, 2.62, 2.67, 2.68, 2.69, 2.7, 2.7, 2.7, 2.76, 2.76, 2.76]}, "guest_Voronoi_volume_A3": 13.8, "largest_move_of_the_host_A": 0.05, "guest_Bader_charge_e": 1.44, "change_in_work_function_eV": -0.07, "segregation_energy_eV": -0.39}, "change_in_work_of_separation_eV_per_guest": {"r²SCAN": -0.54, "PBEsol": -0.44, "RPBE": -0.47}}, "with_the_guest_on_the_face_of_the_other_material": {"form": "added, 1.7 Å beyond the outermost plane of the face of Ta", "r²SCAN": {"guest_to_neighbours_A": {"Ta": [2.49, 2.49, 2.77, 2.77]}, "largest_move_of_the_host_A": 0.14, "guest_Bader_charge_e": -0.69, "change_in_work_function_eV": -0.51}}, "notes_on_the_results": {"doubts": ["The clean Ir parts more easily within itself, so this isn't where the joint would break, and its own atoms may also gain by staying on the other face."]}}, "structure": {"about": "The lowest form at the interface, relaxed in r²SCAN, in Å, from the guest outwards. The interface is normal to z.", "cell": [[-4.078, 7.063, 0.0], [-6.797, -7.063, 0.0], [-0.947, -0.616, 22.764]], "atoms": "W 0.00 0.00 0.00; Ir -2.67 -0.04 -0.04; Ir 1.34 2.31 0.01; Ir -1.32 -0.87 2.16; Ir 1.36 -2.32 -0.03; Ir -1.36 2.33 -0.02; Ir -1.33 0.77 -2.22; Ir 1.39 -0.73 2.20; Ir 1.36 0.76 -2.22; Ir 0.01 -1.57 -2.22; Ir -1.32 -2.40 -0.05; Ir 2.75 -0.03 -0.05; Ir -0.07 1.59 2.29; Ir 2.69 1.50 2.26; Ir 0.01 3.11 -2.23; Ir -2.70 -1.59 -2.24; Ir -2.75 1.51 2.25; Ir 2.74 -1.59 -2.24; Ir 0.08 -3.18 2.27; Ir 0.03 4.66 -0.04; Ir -4.05 -2.33 -0.03; Ir 4.05 2.34 -0.02; Ir -4.06 -0.72 2.21; Ir -4.06 0.78 -2.24; Ir 2.72 3.12 -2.23; Ir 0.01 1.55 -4.45; Ir -1.34 -0.78 -4.45; Ir -2.72 -3.12 2.26; Ir 1.43 3.88 2.26; Ir 4.09 0.78 -2.24; Ir 1.38 -0.80 -4.45; Ir 1.36 -3.94 -2.23; Ir 0.00 -4.73 0.00; Ir 4.13 -0.87 2.16; Ir -1.35 -3.96 -2.23; Ir -1.36 3.95 2.26; Ta 0.93 1.15 4.57; Ta -1.64 -0.11 4.54; Ta 1.38 -1.70 4.55; Ir -2.72 1.56 -4.47; Ir 2.74 1.56 -4.47; Ir 0.00 -3.16 -4.47; Ta -1.12 -2.99 4.53; Ta -2.14 2.64 4.53; Ta 3.79 -0.11 4.53; Ir -1.35 3.90 -4.44; Ir -4.05 -0.80 -4.45; Ir 1.36 3.91 -4.44; Ir 1.38 5.48 -2.23; Ir -2.71 -3.15 -4.45; Ir 4.09 -0.79 -4.45; Ta 0.24 4.08 4.53; Ir -1.44 -5.49 2.28; Ta 3.29 2.64 4.53; Ta -4.06 -1.69 4.54; Ir 0.04 -0.03 -6.66; Ta -0.12 -0.91 6.86; Ir -1.37 -2.33 -6.65; Ir 1.35 2.36 -6.65; Ir -1.34 2.32 -6.67; Ta -0.65 1.92 6.90; Ir -1.36 -7.06 -0.02; Ir 1.37 -2.39 -6.66; Ir -2.69 0.00 -6.69; Ir -1.35 -5.52 -4.45; Ir 2.75 0.00 -6.69; Ta 2.34 0.50 6.89; Ta -0.44 -5.90 4.56; Ta -3.11 0.50 6.89; Ta -2.57 -2.32 6.89; Ta 2.87 -2.32 6.89; Ta 0.41 -3.72 6.89; Ta 1.77 3.34 6.89; Ir -0.01 -4.70 -6.65; Ir -0.01 4.73 -6.64; Ir 4.10 2.32 -6.66; Ir 2.73 4.68 -6.66; Ir 5.48 -0.04 -6.67; Ta -2.01 -5.14 6.90; Ir 1.42 0.82 -8.94; Ir 0.03 -1.62 -8.95; Ir -1.25 0.75 -8.99; Ta 0.82 1.22 9.19; Ta 1.23 6.16 6.86; Ta -1.63 -0.20 9.18; Ir -0.02 3.20 -8.85; Ta 1.38 -1.62 9.19; Ir 2.67 -1.55 -8.94; Ir -2.76 -1.55 -8.94; Ta -1.08 -3.02 9.19; Ir -1.38 -3.87 -8.85; Ir 2.73 3.05 -8.90; Ta -2.15 2.62 9.22; Ir -4.02 0.82 -8.94; Ir 1.37 -4.02 -8.90; Ta 3.80 -0.20 9.18; Ir 4.19 0.75 -8.99; Ta 0.28 4.04 9.19; Ta 3.28 2.62 9.22; Ta -4.05 -1.62 9.19; Ir 1.39 5.44 -8.95; Ta -0.54 -5.84 9.19; Ta 0.80 -0.31 -11.21; Ta -1.57 -1.74 -11.21; Ta 0.32 2.44 -11.22; Ta -2.26 1.17 -11.25; Ta 1.37 -3.04 -11.22; Ta 3.17 1.17 -11.25; Ta 3.87 -1.74 -11.21; Ta -1.04 -4.62 -11.22; Ta 2.73 4.03 -11.22; Ta 2.16 6.75 -11.21"}, "run_times": ["relaxations with the learned potential PET-MAD, which propose the guest's sites, 3 runs (108 to 112 atoms): 120 to 306 s each on 16 vCPUs (AMD EPYC).", "r²SCAN relaxation, 13 runs (108 to 112 atoms): 135 to 831 s each on 8 vCPUs (AMD EPYC, Intel Xeon, Intel Xeon 6975P-C).", "r²SCAN single point, with a search for lower electronic states, in the DFT code, 2 runs (108 to 112 atoms): 302 to 1,222 s each on 16 vCPUs (AMD EPYC, Intel Xeon).", "r²SCAN single point, with a search for lower electronic states, in the DFT code, 10 runs (108 to 113 atoms): 50 to 106 s each on one H100.", "PBEsol stresses of the perfect crystal, for its lattice, in the DFT code (1 atoms): 5 s on 16 vCPUs (AMD EPYC).", "PBEsol single point, with a search for lower electronic states, in the DFT code, 4 runs (108 to 112 atoms): 139 to 965 s each on 8 vCPUs (AMD EPYC, AMD EPYC 9755).", "RPBE stresses of the perfect crystal, for its lattice, in the DFT code (1 atoms): 5 s on 16 vCPUs (AMD EPYC).", "RPBE single point, with a search for lower electronic states, in the DFT code, 4 runs (108 to 112 atoms): 145 to 806 s each on 8 vCPUs (AMD EPYC, AMD EPYC 9755).", "r²SCAN relaxation (112 atoms): 18 s on one H200.", "r²SCAN relaxation, 3 runs (112 to 113 atoms): 21 to 24 s each on one H100.", "r²SCAN single point, with a search for lower electronic states, in the DFT code (112 atoms): 77 s on one H200.", "PBEsol single point, with a search for lower electronic states, in the DFT code, 2 runs (112 to 113 atoms): 30 to 32 s each on one H100.", "PBEsol single point, with a search for lower electronic states, in the DFT code (112 atoms): 934 s on 16 vCPUs (Intel Xeon).", "RPBE single point, with a search for lower electronic states, in the DFT code, 2 runs (112 to 113 atoms): 34 to 38 s each on one H100.", "RPBE single point, with a search for lower electronic states, in the DFT code (112 atoms): 722 s on 16 vCPUs (Intel Xeon 6975P-C)."]}